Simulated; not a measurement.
{"formula": "CsMg4AsP2", "space_group": "P4/mmm", "property": "electric field gradients and quadrupole couplings", "method": {"name": "r²SCAN+rVV10", "program": "dft", "known_error": "In our tests on 74 crystals, 83 quadrupole couplings of various elements lay typically 10% from the measured ones, and within 25% four times in five, though small ones can be far off."}, "notes": ["The gradients are for atoms at rest. Vzz is the tensor's principal value of largest size. A coupling is the size of eQVzz/h, for the isotope's tabulated quadrupole moment Q (Stone, IAEA, INDC(NDS)-0833, 2021).", "The remaining notes are on the crystal's structure and ground state.", "The gap in r²SCAN+rVV10 is typically 20 to 30% too narrow, by our tests."], "values": {"sites": {"Cs": {"Vzz_1e21_V_per_m2": -0.5, "asymmetry": 0.0, "isotope": "133Cs", "quadrupole_coupling_size_MHz": 0.041, "highest_NQR_line_MHz": 0.009}, "Mg": {"Vzz_1e21_V_per_m2": -2.36, "asymmetry": 0.23, "isotope": "25Mg", "quadrupole_coupling_size_MHz": 11.3, "highest_NQR_line_MHz": 3.37}, "As": {"Vzz_1e21_V_per_m2": 1.51, "asymmetry": 0.0, "Vzz_axis": "along c", "isotope": "75As", "quadrupole_coupling_size_MHz": 11.3, "highest_NQR_line_MHz": 5.67}, "P": {"Vzz_1e21_V_per_m2": -0.99, "asymmetry": 0.0}}}, "structure": {"cell": {"a": 4.398, "c": 10.543}, "sites": [["Cs", "1a", 0, 0, 0], ["Mg", "4i", 0, 0.5, 0.3407], ["As", "1b", 0, 0, 0.5], ["P", "2h", 0.5, 0.5, 0.2232]], "relaxed_in": "r²SCAN+rVV10", "starting_structure": "a calculated one from the Open Quantum Materials Database"}, "ground_state": {"method": "r²SCAN+rVV10", "program": "dft", "energy_above_hull_meV_per_atom": 18, "magnetic_order": "none"}, "notes_on_the_results": {"notes": ["By Löwdin's projections, As's p orbital along the axis of Vzz holds 1.68 electrons, and the two across it 1.70 each on average. These counts move charge from anions to cations, so they compare only between sites with like neighbours, and to about 0.03 electron. In our tests an imbalance of under 0.2 electron followed the gradient poorly."]}, "run_times": {"this_property": ["r²SCAN+rVV10 single point with electric field gradients (8 atoms, 196 k-points): 10 s on 4 vCPUs (Intel Xeon).", "r²SCAN+rVV10 single point (8 atoms, 196 k-points): 11 s on 4 vCPUs (Intel Xeon).", "Together these used 84 vCPU-seconds."]}}